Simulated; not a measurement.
{"formula": "Rb4CaF6", "space_group": "R-3c", "property": "refractive index and optical absorption", "method": {"name": "r²SCAN by independent particles, moved to HSE06's gap, without excitons, local fields, phonons or spin–orbit coupling", "program": "dft", "known_error": "In our tests on 54 crystals with direct gaps over 1.2 eV, it missed the refractive index measured below the gap by 3% on average, while Abbe numbers were about a quarter too high, and absorption near the edge was often only half the measured."}, "notes": ["The onsets rest on HSE06's gap, which is too narrow in such halides, and leave out excitons, which lower a real edge and so take back part of that error. In our tests on five, that gap lay from 1.5 eV under the measured edge of absorption to 0.3 above it.", "The remaining notes are on the crystal's structure and ground state.", "The gap of a halide in r²SCAN is typically 25 to 35% too narrow, by our tests."], "structure": {"cell": {"a": 10.722, "c": 13.441}, "sites": [["Rb", "6a", 0, 0, 0.25], ["Rb", "18e", 0.3607, 0, 0.25], ["Ca", "6b", 0, 0, 0], ["F", "36f", 0.0234, 0.181, 0.4022]], "relaxed_in": "r²SCAN", "starting_structure": "a calculated one from the Alexandria database"}, "values": {"refractive_index_at_long_wavelengths": 1.43, "electronic_permittivity": 2.05, "refractive_index_at_589_nm": 1.44, "birefringence_at_long_wavelengths": 0.004, "birefringence_at_589_nm": 0.004, "abbe_number": 97, "onset_of_direct_absorption_at_1_per_μm_eV": 8.0, "onset_above_band_gap_eV": 0.03, "onset_of_direct_absorption_at_10_per_μm_eV": 9.29, "direct_absorption_at_589_nm_per_μm": 0, "efficiency_of_an_ideal_solar_cell_0.5_μm_thick_by_direct_absorption_percent": 0.0}, "ground_state": {"method": "r²SCAN", "program": "dft", "energy_above_hull_meV_per_atom": 18, "magnetic_order": "none"}, "notes_on_the_results": {"notes": ["Every transition is moved up by 1.26 eV, which makes the least direct gap 7.97 eV, as in HSE06. That is also its band gap.", "The transition across r²SCAN's least direct gap, at Γ, is allowed: its Kane energy 2|p|²/m is 3.46 eV, as a mean over polarisations (3.6 across c and 3.3 along c). That is summed over the 3 transitions within about 0.03 eV of the lowest.", "The polarisations' onsets lie close together: their spread, from where one reaches 1 per μm to where all do, is 0.01 eV.", "Up to 15 eV, the mean ε₂, smoothed by 0.1 eV, has peaks of 2.0 at 11.4 eV, 2.4 at 12.2 eV and 1.7 at 14.2 eV."]}, "run_times": {"this_property": ["HSE06 single point with band energies (22 atoms, 3×3×3 k-mesh, bands at 3 k-points): 31 s on 16 vCPUs (Intel Xeon).", "r²SCAN single point with independent-particle optics (22 atoms, 54 k-points, 197 bands, k·p interpolation between the k-points): 1.9 min on 4 vCPUs (Intel Xeon).", "r²SCAN single point with independent-particle optics (22 atoms, 54 k-points, 1 k-point for the optics, 71 empty bands): 41 s on 4 vCPUs (Intel Xeon).", "Together these used 19 vCPU-minutes."]}}